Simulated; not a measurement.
{"formula": "Li2GeF6", "space_group": "P4_2/mnm", "property": "lattice thermal conductivity", "of": {"temperature_K": 600}, "method": {"name": "the phonons' Boltzmann equation with three-phonon, four-phonon and isotope scattering, and wave-like tunnelling between branches, on forces from r²SCAN", "program": "The DFT code, phono3py 4.13 and FourPhonon 1.3, with our own scripts for the force constants", "known_error": "In our tests near 300 K, some in PBEsol, crystals that were too anharmonic for this method or had imaginary modes came out at 0.3 to 4 times the measured value."}, "notes": ["The crystal is taken as perfectly ordered, and any mixing of its elements on one kind of site, as in a solid solution, would usually lower the conductivity, and greatly if their masses differ widely.", "An element's sites are numbered in the order in which the structure lists them.", "Wavevectors q are in the reciprocal axes of the conventional cell.", "The remaining notes are on the crystal's structure and ground state.", "The gap of a halide in r²SCAN is typically 25 to 35% too narrow, by our tests."], "caution": "Some of these results are doubtful; see the notes after them.", "values": {"conductivity_W_per_m_K": null}, "structure": {"cell": {"a": 4.558, "c": 8.756}, "sites": [["Li", "4e", 0, 0, 0.3384], ["Ge", "2a", 0, 0, 0], ["F", "4f", 0.2805, 0.2805, 0], ["F", "8j", 0.3096, 0.3096, 0.3493]], "relaxed_in": "r²SCAN", "starting_structure": "a calculated one from the Materials Project"}, "ground_state": {"method": "r²SCAN", "program": "dft", "energy_above_hull_meV_per_atom": 0, "magnetic_order": "none"}, "notes_on_the_results": {"notes": ["The conductivity isn't settled, since at 600 K the calculated widths of its phonons are on average 12.8% of their frequencies, and we trust this perturbation theory only up to 8%. Without four-phonon scattering, whose calculated rates are unsure once they are so high, the mean width would be 7.7%. The fitted force constants give no imaginary phonon.", "The solution itself came to 1.98 W/(m K), as a mean over directions. That and the figures below may be far off, and count as no values. In our tests, crystals that were too anharmonic mostly came out at 0.4 to 0.9 times their measured conductivities, but CuI at 4 times. The force constants were fitted to the forces in 66 randomly displaced supercells, with Born charges found by perturbation theory with r²SCAN.", "By direction, the solution came to 2.12 W/(m K) in the plane of a and b, and 1.69 along c.", "The heat capacity is 3.84 MJ/(m³ K). In displacements as large as classical thermal motion's, the cubic forces are 24% of the harmonic ones. The strongest bonds set that figure, which says little of a loosely held atom. Over all the modes, most of which carry little heat, the phonons' widths are on average 12.8% of their frequencies, and would be 7.7% without four-phonon scattering. Four-phonon collisions make 21% of the scattering of those that carry the heat.", "Half of the heat is carried by phonons below 76 cm⁻¹, and nine tenths below 267, in a spectrum that reaches 685. Half is carried by free paths of over 3.7 nm, in modes that hold 1.4% of the heat capacity. Half is carried by phonons that are faster than 2.7 km/s, and half by those that live longer than 1.3 ps. These medians follow whichever modes still carry the heat, so more scattering can raise them.", "By frequency, in steps of 50 cm⁻¹ from zero, the shares of the heat are 27, 39, 17, 3, 3, 2, 2, 1 and 1%, with 5% above 450. By branch, counted from the lowest at each wavevector, the first 6 carry 30, 17, 16, 5, 4 and 4%, and the other 48 together 24%.", "These are the 8 modes with the largest shares of the heat on this mesh of 405 wavevectors, each with its number of equivalent wavevectors, its frequency, speed and lifetime, and their joint share: branch 3 at q = (1/9, 0, 0), ×4, 41 cm⁻¹, 4.9 km/s, 4.9 ps, 3.9%; branch 1 at q = (1/9, 1/9, 0), ×4, 30 cm⁻¹, 2.7 km/s, 18 ps, 3.6%; branch 1 at q = (1/9, 0, 0), ×4, 24 cm⁻¹, 3.0 km/s, 11 ps, 3.3%; branch 3 at q = (1/9, 0, 1/5), ×8, 57 cm⁻¹, 4.8 km/s, 2.6 ps, 3.2%; branch 1 at q = (1/9, 0, 1/5), ×8, 36 cm⁻¹, 3.2 km/s, 5.5 ps, 3.1%; branch 1 at q = (1/9, 1/9, 1/5), ×8, 38 cm⁻¹, 2.8 km/s, 7.2 ps, 2.8%; branch 1 at q = (2/9, 1/9, 1/5), ×16, 56 cm⁻¹, 2.9 km/s, 2.5 ps, 1.8%; branch 1 at q = (0, 0, 1/5), ×2, 23 cm⁻¹, 3.0 km/s, 12 ps, 1.6%. The modes nearest Γ also stand for the longer waves that the mesh misses, so their shares, and those of the lowest frequencies, depend on the mesh. The four-phonon rates are sampled at random, so the lifetime and share of a mode that is scattered mostly that way can be far off.", "It would be 20% higher without four-phonon scattering, the same with one isotope of each element, and the same by relaxation times, which treat every collision as resisting the flow. Tunnelling between modes gives 34% of it, or 0.68 W/(m K), which is left out of the shares of the heat above. Our own correction for the longest sound waves, which phono3py's mesh samples poorly, gives 8% of the conductivity. In grains of 100 nm, whose walls scatter every phonon, it is 1.86 W/(m K), or 94% as much. That includes 0.68 W/(m K) of tunnelling, which was calculated again with the walls' scattering added to the modes' widths. Of the heat in those grains, tunnelling aside, half is carried below 82 cm⁻¹ and nine tenths below 288, and the lowest three branches carry 59%. With tunnelling, the conductivity within such a grain is 2.00 W/(m K) along a, 2.00 along b and 1.58 along c. Tunnelling isn't calculated again for the mean values without four-phonon scattering and with one isotope of each element, but is held at 0.68 W/(m K).", "By the fitted force constants, the lowest optical mode at Γ is 68 cm⁻¹, moving the atoms mostly perpendicular to c, with 100% of its kinetic energy on F (56% on F2 and 44% on F1); and the lowest mode of the waves that double the cell, at Z, is 56 cm⁻¹, moving the atoms mostly perpendicular to c, with 55% of its kinetic energy on F (36% on F2 and 19% on F1) and 39% on Ge. A mode can be low because its atoms are heavy, so these shares needn't show which atom is held most loosely.", "At 600 K its phonons are strongly damped. Heat then also shifts their frequencies, which is left out, and can change the value by a third or more.", "A separate calculation of its harmonic spectrum, by frozen waves, found no imaginary mode at its own wavevectors."]}, "run_times": {"this_property": ["Drawing of randomly displaced supercells: 3 s on 4 vCPUs (AMD EPYC).", "r²SCAN single point, 20 runs: from 12 s (54 atoms, 6 k-points) to 19 s (54 atoms, 2×2×2 k-mesh) on 4 vCPUs (AMD EPYC), summing to 5.5 min.", "r²SCAN single point, 50 runs: from 7 s (90 atoms, 4 k-points) to 14 s (90 atoms, 2×2×2 k-mesh) on 16 vCPUs (AMD EPYC), summing to 8.1 min.", "r²SCAN DFPT permittivity and Born charges with their ground state (18 atoms, 75 k-points, further k-points of its own for the field's response): 9 s on 16 vCPUs (AMD EPYC).", "phono3py and FourPhonon, phonon Boltzmann transport with three-phonon scattering and randomly sampled four-phonon processes, after a fit of force constants to given forces (18 atoms, 405 three-phonon q-points): 2.5 min on 16 vCPUs (Intel Xeon).", "Together these used 3.2 vCPU-hours."]}}